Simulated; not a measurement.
{"formula": "BaTaF7", "space_group": "Pa-3", "property": "surface energy and band edges", "of": {"face": "(1 1 0)", "termination": "F (out of 3 F), with F at 0.45 Å, F at 0.88 Å, F at 0.97 Å, 2 F (out of 3 F) at 1.10 Å and 2 F at 1.33 Å beneath it as cut"}, "method": {"name": "r²SCAN on a slab", "program": "dft"}, "notes": ["The cut isn't flat, but goes round some atoms.", "The cut breaks 18.7 Ba–F (2.73 to 3.19 Å) bonds per nm², for the two new faces together.", "The slab is bare and stoichiometric. A learned potential (PET-OMat) chose its cut and starting positions, from which r²SCAN relaxed it, with its middle held.", "The values leave out spin–orbit coupling.", "The remaining notes are on the crystal's structure and ground state.", "The gap of a halide in r²SCAN is typically 25 to 35% too narrow, by our tests."], "caution": "Some of these results are doubtful; see the notes after them.", "structure": {"cell": {"a": 9.908}, "sites": [["Ba", "4a", 0, 0, 0], ["Ba", "4b", 0.5, 0.5, 0.5], ["Ta", "8c", 0.2234, 0.2234, 0.2234], ["F", "8c", 0.3358, 0.3358, 0.3358], ["F", "24d", 0.0529, 0.1178, 0.2561], ["F", "24d", 0.1008, 0.1348, 0.7747]], "relaxed_in": "r²SCAN", "starting_structure": "a calculated one from the Materials Project", "slab": {"atoms": 144, "thickness_A": 14.0, "surface_cell": {"a": 9.91, "b": 14.01, "gamma": 90.0}}}, "values": {"surface_energy_J_per_m2": null, "ionisation_energy_eV": null, "electron_affinity_eV": null}, "ground_state": {"method": "r²SCAN", "program": "dft", "energy_above_hull_meV_per_atom": 0, "magnetic_order": "none"}, "notes_on_the_results": {"notes": ["More than 3.5 Å below the face, neighbouring atoms move 0.5 Å against each other as the slab relaxes, so it may no longer be a piece of this crystal. So its figures are unreliable, and none is given as a value.", "The remaining notes are on the crystal's structure and ground state.", "Learned potentials relaxed some other structures of this formula and put them higher, and DFT didn't calculate them, so one may still be lower."], "on_the_method": {"known_error": "None applies, since it gives no value."}}, "run_times": {"this_property": ["The learned potential PET-OMat, first guess at the structure, which DFT may not use (72 atoms): 9 s on 4 vCPUs (AMD EPYC).", "The learned potential PET-OMat, screening and relaxations of candidate slabs, 6 runs: from 9 s (at most 128 atoms) to 7.4 min (at most 200 atoms, 3 faces) on 16 vCPUs (AMD EPYC), summing to 18 min.", "r²SCAN relaxation in a fixed cell, 3 runs (4 k-points, cell with vacuum, 8 steps): from 2.7 min (144 atoms) to 6.2 min (216 atoms) on 16 vCPUs (Intel Xeon), summing to 13 min.", "r²SCAN single point, 10 runs: from 16 s (72 atoms, 3×3×3 k-mesh) to 23 min (216 atoms, 16 k-points, cell with vacuum) on 16 vCPUs (Intel Xeon), summing to 50 min.", "r²SCAN single point with band energies, 2 runs: 15 s (72 atoms, 3×3×3 k-mesh, bands at 1 k-point) and 13 min (216 atoms, 9 k-points, bands at 12 k-points, cell with vacuum) on 16 vCPUs (Intel Xeon).", "r²SCAN single point with band energies (72 atoms, 2×2×2 k-mesh, bands at 1 k-point): 34 s on 4 vCPUs (Intel Xeon).", "HSE06 single point with band energies (72 atoms, 2×2×2 k-mesh, bands at 2 k-points): 55 s on 32 vCPUs (AMD EPYC).", "HSE06 single point (144 atoms, 4 k-points, cell with vacuum): 11 min on 16 vCPUs (Intel Xeon).", "Together these used 29 vCPU-hours.", "These runs were for 3 cuts of its faces together."]}}